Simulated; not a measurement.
{"formula": "Ti5Pd6Sn", "space_group": "Immm", "property": "orbital make-up of the electronic states", "method": {"name": "r²SCAN, with Löwdin's projections of the states", "program": "our DFT code", "known_error": "In our tests on 61 crystals, our DFT code and VASP agreed within 0.05 eV on a centre and 1 point on a share nine times in ten, but another choice of orbitals often changes a share by 10 to 60% of itself, and typically moves a centre by 0.1 eV, or by 0.3 for an early metal's d and 0.7 for a metal's p."}, "notes": ["Our DFT code projects the states on free atoms' orbitals, made orthogonal by Löwdin's method, and our own script averages over energy, so counts and shares are approximate.", "A shell's centre is the mean energy of the middle 80% of its filled states, over all its element's atoms, and its marks are the means around their 10% and 90% points. Its count includes its share of the bonds, so a formally empty shell has one too.", "Energies are from the Fermi level, and states are counted down to −12 eV, or −17 for Ti 3d, Sn 5s and Sn 5p. A shell may have gaps between its marks, so its centre is a mean and needn't be a level. Weight in a distant band can pull a mark far out, and the centre too.", "Densities of states are of both spins, and are converged to about 5%, except beside narrow peaks and in dips. Those at the Fermi level are averaged over about 0.1 eV, so beside a steep edge they take in its tail.", "The rest of the states lies in shells that aren't named, such as most elements' outer s, or in no orbital, as between the atoms. Most metals' empty p shells aren't projected on, so their neighbours' counts and shares take in part of that weight.", "These states are calculated without spin–orbit coupling, which would split Sn 5p.", "The remaining notes are on the crystal's structure and ground state.", "r²SCAN can give a metal moments that are too large, or that the real one lacks, and can choose the wrong order."], "caution": "The crystal's structure or ground state is in some doubt; see the notes after the results.", "structure": {"cell": {"a": 4.059, "b": 7.695, "c": 12.175}, "sites": [["Ti", "2a", 0, 0, 0], ["Ti", "4i", 0, 0, 0.3242], ["Ti", "4j", 0.5, 0, 0.1629], ["Pd", "4h", 0, 0.2533, 0.5], ["Pd", "8l", 0, 0.2496, 0.1694], ["Sn", "2d", 0.5, 0, 0.5]], "relaxed_in": "r²SCAN", "starting_structure": "a calculated one from the Alexandria database"}, "values": {"filled_shells": {"Ti 3d": {"electrons_per_atom": 2.8, "centre_eV": -1.91, "lower_mark_eV": -4.8, "upper_mark_eV": -0.3}, "Pd 4d": {"electrons_per_atom": 9.2, "centre_eV": -3.84, "lower_mark_eV": -5.1, "upper_mark_eV": -2.3}, "Sn 5s": {"electrons_per_atom": 1.4, "centre_eV": -8.15, "lower_mark_eV": -9.7, "upper_mark_eV": -2.0}, "Sn 5p": {"electrons_per_atom": 3.0, "centre_eV": -3.73, "lower_mark_eV": -6.1, "upper_mark_eV": -0.8}}, "states_at_the_fermi_level_per_eV_per_atom": 0.72, "mean_states_per_eV_per_atom_in_ranges_from_the_fermi_level": {"−1.5 to 0 eV": 0.71, "−0.3 to 0 eV": 0.65, "0 to 0.3 eV": 0.87, "0 to 1.5 eV": 1.01}, "shares_at_the_fermi_level_percent": {"Ti 3d": 64, "Pd 4d": 21, "Sn 5p": 3, "the rest": 11}, "states_at_the_fermi_level_per_eV_per_atom_of_its_element": {"Ti 3d": 1.11, "Pd 4d": 0.3, "Sn 5s": 0.034, "Sn 5p": 0.29}}, "ground_state": {"method": "r²SCAN", "program": "our DFT code", "energy_above_hull_meV_per_atom": 45, "magnetic_order": "ferromagnetic", "kind_of_order_is_decided_in_this_method": false}, "notes_on_the_results": {"notes": ["Within 1.5 eV of the Fermi level the density of states, per eV and atom and averaged over about 0.1 eV, is highest (1.14) at +1.00 eV. Within 1.5 eV of the Fermi level it is lowest (0.61) at the lower end of that range.", "The remaining notes are on the crystal's structure and ground state.", "The magnetic order is undecided, since the lowest states are too close to rank with confidence."]}, "run_times": {"this_property": ["Our DFT code, r²SCAN single point with density of states (12 atoms, 10×10×10 k-mesh, 18×18×18 k-mesh for the density of states, spin-polarised): 3.0 min on 16 vCPUs (AMD EPYC)."]}}